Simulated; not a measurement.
{"series": "Crystals in I4/mcm with 4 Pb and 2 X in the primitive cell: Hall coefficients", "what_changes": "the element X, and at times its site or the structure's type", "about": "These values are gathered from the members' own records, and the series may have further members that aren't given here. A pair of members is compared in the methods that have both. The methods disagree on it if two put it in opposite orders, each by more than any stated margin, and it's otherwise too close to tell if one is within that margin. Signs are counted likewise. A percentage is null where the mean size is within the margin. Agreement between methods doesn't show that they're right.", "quantities": [{"quantity": "the mean weak-field Hall coefficient at 295 K, for equal mean free paths, in 1e-10 m³/C", "methods_and_checks": ["Plane-wave PAW DFT, on perfect crystals at zero pressure, some of which may really be disordered, or stable only at another pressure or temperature. The main method is r²SCAN. Every method takes the main one's 0 K lattice. The transport is semiclassical, and the scattering isn't calculated: all states are assumed to have equal paths. The mean is a third of the Hall tensor's trace, and is negative for electrons. Our Hall coefficients missed their lab check, which was fixed beforehand for equal paths. In 15 nonmagnetic compounds at room temperature, two of them silicides and none an aluminide, the main method's differed from the measured ones by a median 59%, with one sign wrong, and 5 of 14 elements' signs were wrong too. For equal times the compounds' differed by 57%, with no sign wrong. With the phonons' own scattering they differed by 39%, with no sign wrong, in the 14 that gave a value. Most of the measurements are of films or were read off figures, and three doubtful ones were left out. Other studies of three of our worst misses, which we looked for only afterwards, differ from those used by up to tenfold and lie nearer to ours, so these figures may overstate our errors up to twofold."], "members": [{"member": "RhPb2 (I4/mcm)", "note": "In HSE06 the program warned of a possible lower state, with a gap or unpaired spins, though true metals can get that warning too. None was searched for. The mean Hall coefficient's sign depends on the scattering: r²SCAN's for equal paths is the opposite of that for equal times, and so may be wrong. In r²SCAN its bands' parts of the mean Hall coefficient for equal paths nearly cancel, so unequal scattering could change even its sign.", "r²SCAN": -0.202, "PBEsol": -0.836, "LAK": -0.131, "HSE06": -0.132, "r²SCAN with spin–orbit coupling": -0.28}, {"member": "PdPb2 (I4/mcm)", "note": "For a field along at least one axis, the Hall coefficient's sign depends on the scattering. In r²SCAN its bands' parts of the mean Hall coefficient for equal paths nearly cancel, so unequal scattering could change even its sign. In r²SCAN, PBEsol and LAK the run for a better Hall tensor at 295 K gave no value, so it's that of the program's orbits, and may be 10% off or much more. There's no value in HSE06.", "r²SCAN": -1.38, "PBEsol": -1.52, "LAK": -1.52, "r²SCAN with spin–orbit coupling": -0.645}, {"member": "PtPb2 (I4/mcm)", "note": "In HSE06 the program warned of a possible lower state, with a gap or unpaired spins, though true metals can get that warning too. None was searched for. The mean Hall coefficient's sign depends on the scattering: r²SCAN's for equal paths is the opposite of that for equal times, and so may be wrong. In r²SCAN its bands' parts of the mean Hall coefficient for equal paths nearly cancel, so unequal scattering could change even its sign.", "r²SCAN": 0.194, "PBEsol": 0.574, "LAK": 0.401, "HSE06": -0.286, "r²SCAN with spin–orbit coupling": 1.59}, {"member": "AuPb2 (I4/mcm)", "note": "In r²SCAN its bands' parts of the mean Hall coefficient for equal paths nearly cancel, so unequal scattering could change even its sign.", "r²SCAN": -0.94, "PBEsol": -0.769, "LAK": -1.33, "HSE06": -0.522, "r²SCAN with spin–orbit coupling": 0.144}], "agreement": {"margin": 0.05, "all methods": {"on_each_member's_sign": {"agree": 2, "disagree": 2}, "on_each_pair's_order": {"agree": 4, "disagree": 2}}, "PBEsol against r²SCAN": {"on_each_member's_sign": {"agree": 4, "disagree": 0}, "on_each_pair's_order": {"agree": 5, "disagree": 1}, "mean_difference": -0.0558, "mean_absolute_difference_as_percent_of_the_mean_size": 48.8, "mean_absolute_difference_in_changes_between_members_as_percent_of_their_mean_size": 61.4}, "LAK against r²SCAN": {"on_each_member's_sign": {"agree": 4, "disagree": 0}, "on_each_pair's_order": {"agree": 6, "disagree": 0}, "mean_difference": -0.063, "mean_absolute_difference_as_percent_of_the_mean_size": 29.7, "mean_absolute_difference_in_changes_between_members_as_percent_of_their_mean_size": 36.7}, "r²SCAN with spin–orbit coupling against r²SCAN": {"on_each_member's_sign": {"agree": 3, "disagree": 1}, "on_each_pair's_order": {"agree": 5, "disagree": 1}, "mean_difference": 0.784, "mean_absolute_difference_as_percent_of_the_mean_size": 121.2, "mean_absolute_difference_in_changes_between_members_as_percent_of_their_mean_size": 87.4}, "HSE06 against r²SCAN": {"on_each_member's_sign": {"agree": 2, "disagree": 1}, "on_each_pair's_order": {"agree": 2, "disagree": 1}, "mean_difference": 0.00267, "mean_absolute_difference_as_percent_of_the_mean_size": 72.5, "mean_absolute_difference_in_changes_between_members_as_percent_of_their_mean_size": 79.2}}}, {"quantity": "the mean weak-field Hall coefficient at 295 K, for equal relaxation times, in 1e-10 m³/C", "methods_and_checks": ["Plane-wave PAW DFT, on perfect crystals at zero pressure, some of which may really be disordered, or stable only at another pressure or temperature. The main method is r²SCAN. Every method takes the main one's 0 K lattice. The transport is semiclassical, and the scattering isn't calculated: all states are assumed to have equal times. The mean is a third of the Hall tensor's trace, and is negative for electrons. Our Hall coefficients missed their lab check, which was fixed beforehand for equal paths. In 15 nonmagnetic compounds at room temperature, two of them silicides and none an aluminide, the main method's differed from the measured ones by a median 59%, with one sign wrong, and 5 of 14 elements' signs were wrong too. For equal times the compounds' differed by 57%, with no sign wrong. With the phonons' own scattering they differed by 39%, with no sign wrong, in the 14 that gave a value. Most of the measurements are of films or were read off figures, and three doubtful ones were left out. Other studies of three of our worst misses, which we looked for only afterwards, differ from those used by up to tenfold and lie nearer to ours, so these figures may overstate our errors up to twofold."], "members": [{"member": "RhPb2 (I4/mcm)", "note": "In HSE06 the program warned of a possible lower state, with a gap or unpaired spins, though true metals can get that warning too. None was searched for. The mean Hall coefficient's sign depends on the scattering: r²SCAN's for equal paths is the opposite of that for equal times, and so may be wrong. In r²SCAN its bands' parts of the mean Hall coefficient for equal paths nearly cancel, so unequal scattering could change even its sign.", "r²SCAN": 1.63, "PBEsol": 1.53, "LAK": 1.56, "HSE06": 1.15, "r²SCAN with spin–orbit coupling": 4.97}, {"member": "PdPb2 (I4/mcm)", "note": "For a field along at least one axis, the Hall coefficient's sign depends on the scattering. In r²SCAN its bands' parts of the mean Hall coefficient for equal paths nearly cancel, so unequal scattering could change even its sign. In r²SCAN, PBEsol and LAK the run for a better Hall tensor at 295 K gave no value, so it's that of the program's orbits, and may be 10% off or much more. There's no value in HSE06.", "r²SCAN": -0.559, "PBEsol": -0.594, "LAK": -0.837, "r²SCAN with spin–orbit coupling": -0.436}, {"member": "PtPb2 (I4/mcm)", "note": "In HSE06 the program warned of a possible lower state, with a gap or unpaired spins, though true metals can get that warning too. None was searched for. The mean Hall coefficient's sign depends on the scattering: r²SCAN's for equal paths is the opposite of that for equal times, and so may be wrong. In r²SCAN its bands' parts of the mean Hall coefficient for equal paths nearly cancel, so unequal scattering could change even its sign.", "r²SCAN": -0.413, "PBEsol": -0.293, "LAK": -0.434, "HSE06": -0.436, "r²SCAN with spin–orbit coupling": 1.37}, {"member": "AuPb2 (I4/mcm)", "note": "In r²SCAN its bands' parts of the mean Hall coefficient for equal paths nearly cancel, so unequal scattering could change even its sign.", "r²SCAN": -0.563, "PBEsol": -0.502, "LAK": -0.697, "HSE06": -0.443, "r²SCAN with spin–orbit coupling": -0.786}], "agreement": {"margin": 0.05, "all methods": {"on_each_member's_sign": {"agree": 3, "disagree": 1}, "on_each_pair's_order": {"agree": 4, "disagree": 1, "too_close_to_tell": 1}}, "PBEsol against r²SCAN": {"on_each_member's_sign": {"agree": 4, "disagree": 0}, "on_each_pair's_order": {"agree": 5, "disagree": 0, "too_close_to_tell": 1}, "mean_difference": 0.0115, "mean_absolute_difference_as_percent_of_the_mean_size": 10.0, "mean_absolute_difference_in_changes_between_members_as_percent_of_their_mean_size": 11.2}, "LAK against r²SCAN": {"on_each_member's_sign": {"agree": 4, "disagree": 0}, "on_each_pair's_order": {"agree": 5, "disagree": 0, "too_close_to_tell": 1}, "mean_difference": -0.126, "mean_absolute_difference_as_percent_of_the_mean_size": 15.9, "mean_absolute_difference_in_changes_between_members_as_percent_of_their_mean_size": 12.4}, "r²SCAN with spin–orbit coupling against r²SCAN": {"on_each_member's_sign": {"agree": 3, "disagree": 1}, "on_each_pair's_order": {"agree": 5, "disagree": 0, "too_close_to_tell": 1}, "mean_difference": 1.26, "mean_absolute_difference_as_percent_of_the_mean_size": 172.8, "mean_absolute_difference_in_changes_between_members_as_percent_of_their_mean_size": 183.6}, "HSE06 against r²SCAN": {"on_each_member's_sign": {"agree": 3, "disagree": 0}, "on_each_pair's_order": {"agree": 2, "disagree": 0, "too_close_to_tell": 1}, "mean_difference": -0.128, "mean_absolute_difference_as_percent_of_the_mean_size": 23.9, "mean_absolute_difference_in_changes_between_members_as_percent_of_their_mean_size": 27.4}}}, {"quantity": "the transverse magnetoresistance at 295 K, in 10 T and for a path of 10 nm, in %", "methods_and_checks": ["Plane-wave PAW DFT, on perfect crystals at zero pressure, some of which may really be disordered, or stable only at another pressure or temperature. The main method is r²SCAN. Every method takes the main one's 0 K lattice. The transport is semiclassical, and the scattering isn't calculated: all states are assumed to have equal paths. It's a mean over three axes at right angles, and has no lab check."], "members": [{"member": "RhPb2 (I4/mcm)", "note": "In HSE06 the program warned of a possible lower state, with a gap or unpaired spins, though true metals can get that warning too. None was searched for.", "r²SCAN": 2.9, "PBEsol": 3.1, "LAK": 2.9, "HSE06": 2.9, "r²SCAN with spin–orbit coupling": 2.1}, {"member": "PdPb2 (I4/mcm)", "note": "There's no value in HSE06.", "r²SCAN": 2.8, "PBEsol": 2.8, "LAK": 2.9, "r²SCAN with spin–orbit coupling": 2.4}, {"member": "PtPb2 (I4/mcm)", "note": "In HSE06 the program warned of a possible lower state, with a gap or unpaired spins, though true metals can get that warning too. None was searched for.", "r²SCAN": 3.0, "PBEsol": 3.0, "LAK": 3.0, "HSE06": 2.9, "r²SCAN with spin–orbit coupling": 2.1}, {"member": "AuPb2 (I4/mcm)", "r²SCAN": 1.9, "PBEsol": 1.9, "LAK": 1.9, "HSE06": 2.0, "r²SCAN with spin–orbit coupling": 1.6}], "agreement": {"margin": 0.01, "all methods": {"on_each_member's_sign": {"agree": 4, "disagree": 0}, "on_each_pair's_order": {"agree": 3, "disagree": 3}}, "PBEsol against r²SCAN": {"on_each_member's_sign": {"agree": 4, "disagree": 0}, "on_each_pair's_order": {"agree": 5, "disagree": 1}, "mean_difference": 0.05, "mean_absolute_difference_as_percent_of_the_mean_size": 1.9, "mean_absolute_difference_in_changes_between_members_as_percent_of_their_mean_size": 17.6}, "LAK against r²SCAN": {"on_each_member's_sign": {"agree": 4, "disagree": 0}, "on_each_pair's_order": {"agree": 5, "disagree": 0, "too_close_to_tell": 1}, "mean_difference": 0.025, "mean_absolute_difference_as_percent_of_the_mean_size": 0.9, "mean_absolute_difference_in_changes_between_members_as_percent_of_their_mean_size": 8.8}, "r²SCAN with spin–orbit coupling against r²SCAN": {"on_each_member's_sign": {"agree": 4, "disagree": 0}, "on_each_pair's_order": {"agree": 3, "disagree": 2, "too_close_to_tell": 1}, "mean_difference": -0.6, "mean_absolute_difference_as_percent_of_the_mean_size": 22.6, "mean_absolute_difference_in_changes_between_members_as_percent_of_their_mean_size": 64.7}, "HSE06 against r²SCAN": {"on_each_member's_sign": {"agree": 3, "disagree": 0}, "on_each_pair's_order": {"agree": 2, "disagree": 0, "too_close_to_tell": 1}, "mean_difference": 0.0, "mean_absolute_difference_as_percent_of_the_mean_size": 2.6, "mean_absolute_difference_in_changes_between_members_as_percent_of_their_mean_size": 18.2}}}]}